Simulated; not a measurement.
{"formula": "Rb3LiPa3S8", "space_group": "R-3m", "property": "relaxed structure and formation energy", "method": {"name": "r²SCAN+rVV10", "program": "dft", "known_error": "On compounds of Pa to Cm in our tests, with or without rVV10, it missed over 50 measured formation enthalpies by 0.07 to 0.08 eV per atom and 147 volumes by 2.2% on average. Its competing phases and elements may have used any of our builds. Put on one zero, their energies agreed within 0.13 meV per atom in nine of ten, but about one magnetic run in fifty ended in another state."}, "notes": ["A learned potential took the relaxation's first steps, and DFT finished it. No distortion of lower symmetry was looked for, except any that an order of spins or orbitals brings, so the crystal may be unstable against one.", "The values with spin–orbit coupling rest on a further run, with no atom moved and the spins started along c. All the others leave it out. With Pa to Cm we haven't tested the coupling's effect on the formation energy against measurement, and it can differ much between functionals and between programs.", "The hull is built from a list of measured and predicted phases of these elements, in the same method. Most of those were relaxed by a learned potential and then loosely by DFT, which in a few left the potential's cell as it was.", "In our tests the cohesive energies of Th to Cm missed by up to 1 eV per atom.", "A label such as S1 counts that element's sites, in the structure's order.", "The formation energy is relative to bcc Rb, bcc Li, tetragonal Pa and orthorhombic S₈.", "Our list of phases has no other structure of this formula, so none was compared.", "Few compounds of Pa have been made, so a missing competing phase is likelier than usual.", "A partly filled 5f shell has several states in r²SCAN, and a calculation can end in one that is up to 0.1 eV per atom above the lowest, with another gap and another ranking of the magnetic orders.", "The moments on protactinium are the spins alone, without the orbital moment, which opposes the spin and is usually as large or larger. The real moments on protactinium, and their order, may be quite different, or they may vanish.", "Protactinium has no stable isotope, so this crystal is radioactive.", "Its two gaps alone don't show whether spin–orbit coupling has inverted the bands.", "With spin–orbit coupling a gap in r²SCAN+rVV10 is usually too narrow, unless the bands are inverted, so it needn't be nearer the real one than the gap without.", "r²SCAN+rVV10 can choose the wrong magnetic order, or give one to a crystal that really has none."], "caution": "Some of these results are doubtful; see the notes after them.", "structure": {"cell": {"a": 8.127, "c": 22.909}, "sites": [["Rb", "9d", 0.5, 0, 0.5], ["Li", "3a", 0, 0, 0], ["Pa", "9e", 0.5, 0, 0], ["S", "6c", 0, 0, 0.2669], ["S", "18h", 0.1611, 0.8389, 0.604]], "relaxed_in": "r²SCAN+rVV10", "before_relaxation": {"source": "a calculated one from the Alexandria database", "space_group": "R-3m", "cell": {"a": 8.099, "c": 23.308}, "sites": [["Rb", "9d", 0.5, 0, 0.5], ["Li", "3a", 0, 0, 0], ["Pa", "9e", 0.5, 0, 0], ["S", "6c", 0, 0, 0.2686], ["S", "18h", 0.1609, 0.8391, 0.605]]}}, "values": {"formation_energy_eV_per_atom": -1.742, "energy_above_hull_meV_per_atom": 76, "cohesive_energy_eV_per_atom": 5.03, "band_gap_eV": 0.53, "gap_is_direct": true, "least_direct_gap_eV": 0.53, "density_g_per_cm3": 4.61, "volume_Å3_per_atom": 29.12, "magnetic_order": "ferromagnetic", "kind_of_order_is_decided_in_this_method": false, "net_moment_μB_per_formula_unit": 3.0, "formation_energy_with_spin_orbit_eV_per_atom": -1.742, "band_gap_with_spin_orbit_eV": 0.34, "dimensions_of_bonding": 3, "is_polar": false, "nearest_neighbours_Å": {"Pa–S": 2.72, "Li–S": 2.82, "Rb–S": 3.28}, "neighbours": {"Rb": "6 S (2 at 3.28 and 4 at 3.37 Å) [RbS₆ octahedron, angles 75 to 105°]", "Li": "6 S at 2.82 Å [LiS₆ octahedron, angles 84 to 96°]", "Pa": "6 S (4 at 2.72 and 2 at 2.80 Å) [PaS₆ octahedron, angles 85 to 95°]", "S1": "3 Pa at 2.80 Å and 3 Rb at 3.28 Å", "S2": "2 Pa at 2.72 Å, 1 Li at 2.82 Å and 2 Rb at 3.37 Å"}, "lowest_mixture_of_other_formulas": [{"formula": "Rb2Pa2S5", "space_group": "Cmce", "share_of_atoms": 0.6, "formation_energy_eV_per_atom": -1.844, "structure_is_from": "Alexandria"}, {"formula": "RbLiPaS3", "space_group": "Cmcm", "share_of_atoms": 0.4, "formation_energy_eV_per_atom": -1.779, "structure_is_from": "OQMD"}], "energy_above_that_mixture_meV_per_atom": 76}, "notes_on_the_results": {"notes": ["Through its 6 S, Li shares edges with 6 Pa. Through its 6 S, Pa shares edges with 2 Li and 4 Pa. That count leaves out Rb.", "The magnetic order is undecided, since the lowest states are too close to rank with confidence.", "The band gap is direct, at Γ. Both edges of the gap belong to the majority spin. r²SCAN puts the filled 5f levels of protactinium too high and the empty ones too low, so the real gap may be much wider than r²SCAN's.", "A run with spin–orbit coupling can settle in several states, so it was started both afresh and from the saved density of a run without the coupling. The start from the density gives the values with the coupling, since it ended 14 meV per Pa atom below the fresh start, which had a gap of 0.14 eV. These starts can't rule out a still lower state. Each run that read the density was on the DFT code, and its time includes a repeat of the run that saved it."]}, "run_times": {"relaxation_and_ground_state": ["The learned potential PET-MAD, first guess at the structure, which DFT may not use (15 atoms): 14 s on 4 vCPUs (Intel Xeon).", "r²SCAN+rVV10 single point, 4 runs (15 atoms): from 8 s (3×3×3 k-mesh, light settings) to 30 s (32 k-points, spin-polarised, light settings) on 4 vCPUs (Intel Xeon), summing to 90 s.", "r²SCAN+rVV10 single point, 4 runs (spin-polarised): from 9 s (15 atoms, 3×3×3 k-mesh, light settings) to 32 s (30 atoms, 16 k-points, light settings) on 16 vCPUs (Intel Xeon), summing to 66 s.", "r²SCAN+rVV10 relaxation, 6 runs (spin-polarised): from 17 s (15 atoms, 4×4×4 k-mesh, 4 steps) to 71 s (15 atoms, 6×6×6 k-mesh, 6 steps) on 16 vCPUs, summing to 3.2 min.", "r²SCAN+rVV10 single point with band energies, 3 runs (15 atoms, spin-polarised): from 15 s (3×3×3 k-mesh, bands at 14 k-points) to 34 s (98 k-points, bands at 51 k-points) on 16 vCPUs (Intel Xeon), summing to 75 s.", "r²SCAN+rVV10+SOC single point with band energies, 2 runs (15 atoms, 3×3×3 k-mesh): 24 s (with a search for the band edges over many further k-points) and 39 s (bands at 14 k-points) on 16 vCPUs (Intel Xeon).", "r²SCAN+rVV10+SOC single point with band energies, 2 runs (15 atoms, 3×3×3 k-mesh): 15 min (bands at 14 k-points) and 38 min (with a search for the band edges over many further k-points) on 4 vCPUs (Intel Xeon).", "Together these used 5.4 vCPU-hours."]}}